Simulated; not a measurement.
{"formula": "Sc2AsTe", "space_group": "R-3m", "property": "optical response and colour of a metal", "method": {"name": "r²SCAN", "program": "dft", "known_error": "In our tests on 21 metals, its reflectance near 633 nm missed the measured one by 4 percentage points in the median, but by 19 to 28 in copper, TiN and AuAl₂, and in an earlier test by 38 in VN."}, "notes": ["The spectrum is that of independent particles, without local fields or spin–orbit coupling. The free electrons' damping isn't calculated, but taken as 0.1 eV. The transitions between bands are smeared by 0.1 eV, and their lifetimes, which would smooth peaks and dips, are left out.", "A reflectance is a flat surface's at normal incidence, and the colour is that of its mirror reflection in daylight. They and ε are means over polarisations. The film is free-standing and has that mean ε, and the sunlight is AM1.5G. The sphere is far smaller than the wavelength, and a value for a range is a mean over photon energy.", "The lowest plasmon is taken as the first energy at which ε₁ rises through zero with an ε₂ under 2, or under 5 if that zero is sharp. The strongest peak of energy loss can lie far higher."], "caution": "The crystal's structure or ground state is in some doubt; see the notes after the results.", "structure": {"cell": {"a": 3.982, "c": 20.041}, "sites": [["Sc", "6c", 0, 0, 0.2621], ["As", "3a", 0, 0, 0], ["Te", "3b", 0, 0, 0.5]], "relaxed_in": "r²SCAN", "starting_structure": "a calculated one from the Alexandria database"}, "values": {"unscreened_plasma_energy_of_free_electrons_eV": 3.74, "least_unscreened_plasma_energy_over_polarisations_eV": 2.59, "polarisation_of_plasmon_and_onset": "across c", "lowest_plasmon_eV": 1.13, "interband_onset_eV": null, "width_of_clear_window_above_plasmon_eV": 0.0, "reflectance_percent": {"450 nm": 32, "550 nm": 32, "633 nm": 32, "650 nm": 32}, "permittivity_at_633_nm": {"ε1": 6.6, "ε2": 7.9}, "interband_ε2": {"0.5 eV": 5.3, "0.75 eV": 2.2, "1 eV": 1.8, "1.25 eV": 6.7, "1.5 eV": 9.4, "2 eV": 7.7, "3 eV": 8.8, "5 eV": 9.6}, "colour_CIELAB": {"L*": 63, "a*": 0, "b*": -1, "C*": 1}, "sunlight_absorbed_by_an_opaque_piece_percent": 61, "daylight_through_a_10_nm_film_percent": 46, "width_of_hyperbolic_range_eV": 0.36, "absorption_of_a_small_sphere_in_water_um2_per_um3": {"400 to 700 nm": 12, "700 to 1350 nm": 10}, "mean_interband_ε2_from_800_to_2500_nm": 4.8}, "ground_state": {"method": "r²SCAN", "program": "dft", "energy_above_hull_meV_per_atom": 38, "magnetic_order": "none"}, "notes_on_the_results": {"notes": ["The free electrons' plasma energy is 3.74 eV (4.2 across c and 2.6 along c). The plasmon is given for light polarised across c, where the crystal conducts best. With the transitions between bands, the lowest plasmon lies at 1.13 eV, where that polarisation's ε₁ rises through zero and ε₂, with the free electrons' part, is 3.7. With such a loss a zero counts only if its width is under a fifth of its energy, and this one's width is 0.22 eV, which depends on the assumed damping. By axis, the lowest plasmons are: 1.13 eV across c and 0.62 eV along c.", "Up to 8 eV, the mean ε₂ of the transitions between bands has local peaks of 6.1 at 0.4 eV, 9.5 at 1.5 eV, 12 at 4.1 eV and 8.0 at 6.6 eV. For light polarised across c, the ε₂ of the transitions between bands is already over 1 at 0.3 eV, the lowest energy that is looked at, so no onset is given. It is over 1 at the plasmon, so no clear window, in which it would stay under 1, opens there.", "At 633 nm, depending on the polarisation, it reflects 30% across c and 36% along c, a contrast of 6 points.", "Between 0.5 and 5 eV, a small sphere of it in water absorbs with its most prominent peak at 1.04 eV, where its cross-section for each volume is 23 μm² per μm³ and ε is −3.3 + 3.3i for the polarisation that absorbs most. By 5 eV that cross-section has risen further, to 51. The sphere's plasmon needs ε₁ near −3.5 and a small ε₂.", "From 0.68 eV to 1.04 eV the crystal is hyperbolic: ε₁ is negative for one polarisation and positive for another, and in both larger in size than ε₂. The loss matters least at 0.77 eV, where ε is −19 + 6.5i across c and 7.0 + 2.3i along c. Its lower end is set by the positive ε₁, and just beyond it ε is 2.7 + 3.0i along c. Its upper end is set by the negative ε₁, and just beyond it ε is −2.9 + 3.3i across c.", "The remaining notes are on the crystal's structure and ground state.", "The crystal lies 38 meV per atom above another structure of this formula, one built by analogy with a form of Sc₂AsSe, in space group P6_3/mmc."]}, "run_times": {"this_property": ["r²SCAN single point with independent-particle optics (4 atoms, 864 k-points, 37 empty bands): 16 min on 4 vCPUs (AMD EPYC)."]}}